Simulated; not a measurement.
{"formula": "Pu3Au4Al2", "space_group": "C2/m", "property": "orbital make-up of the electronic states", "method": {"name": "r²SCAN, with Löwdin's projections of the states", "program": "our DFT code", "known_error": "In our tests on 61 crystals, our DFT code and VASP agreed within 0.05 eV on a centre and 1 point on a share nine times in ten, but another choice of orbitals often changes a share by 10 to 60% of itself, and typically moves a centre by 0.1 eV, or by 0.3 for an early metal's d and 0.7 for a metal's p."}, "notes": ["Our DFT code projects the states on free atoms' orbitals, made orthogonal by Löwdin's method, and our own script averages over energy, so counts and shares are approximate.", "A shell's centre is the mean energy of the middle 80% of its filled states, over all its element's atoms, and its marks are the means around their 10% and 90% points. Its count includes its share of the bonds, so a formally empty shell has one too.", "Energies are from the Fermi level, and states are counted down to −12 eV, or −17 for Pu 6d and Al 3p. A shell may have gaps between its marks, so its centre is a mean and needn't be a level. Weight in a distant band can pull a mark far out, and the centre too.", "In reality the 5f states of Pu are much changed by spin–orbit coupling and by correlation, which are left out, so their figures are only a rough guide.", "Densities of states are of both spins, and are converged to about 5%, except beside narrow peaks and in dips. Those at the Fermi level are averaged over about 0.1 eV, so beside a steep edge they take in its tail.", "The rest of the states lies in shells that aren't named, such as most elements' outer s, or in no orbital, as between the atoms. Most metals' empty p shells aren't projected on, so their neighbours' counts and shares take in part of that weight.", "The d shell of Pu is wide enough to take in part of the neighbours' states, so its weight in the filled states and at the Fermi level can be too high.", "These states are calculated without spin–orbit coupling, which would split Au 5d.", "The remaining notes are on the crystal's structure and ground state.", "A partly filled 5f shell has several states in r²SCAN, and a calculation can end in one that is up to 0.1 eV per atom above the lowest, with another gap and another ranking of the magnetic orders. In our tests, r²SCAN's volumes for metals with moments on plutonium ran from 6% too small to 10% too large.", "The ground state's moments on plutonium are the spins alone, without the orbital moments that spin–orbit coupling brings. The real moments on plutonium, and their order, may be quite different, and in many such metals they vanish.", "DFT can miss strong correlation in the 5f bands of plutonium, so the real states at the Fermi level may be quite different.", "r²SCAN can give a metal moments that are too large, or that the real one lacks, and can choose the wrong order."], "caution": "The crystal's structure or ground state is in some doubt; see the notes after the results.", "structure": {"cell": {"a": 10.973, "b": 4.556, "c": 10.74, "beta": 132.35}, "sites": [["Pu", "2a", 0, 0, 0], ["Pu", "4i", 0.0467, 0, 0.6841], ["Au", "4i", 0.3187, 0, 0.4055], ["Au", "4i", 0.3564, 0, 0.0732], ["Al", "4i", 0.3295, 0, 0.6684]], "relaxed_in": "r²SCAN", "starting_structure": "a calculated one from the Open Quantum Materials Database"}, "values": {"filled_shells": {"Pu 6d": {"electrons_per_atom": 2.4, "centre_eV": -3.06, "lower_mark_eV": -6.6, "upper_mark_eV": -0.4}, "Pu 5f": {"electrons_per_atom": 5.4, "centre_eV": -1.02, "lower_mark_eV": -1.8, "upper_mark_eV": -0.3}, "Au 5d": {"electrons_per_atom": 9.5, "centre_eV": -5.24, "lower_mark_eV": -6.2, "upper_mark_eV": -4.1}, "Al 3p": {"electrons_per_atom": 2.1, "centre_eV": -3.0, "lower_mark_eV": -6.3, "upper_mark_eV": -0.4}}, "states_at_the_fermi_level_per_eV_per_atom": 0.83, "mean_states_per_eV_per_atom_in_ranges_from_the_fermi_level": {"−1.5 to 0 eV": 1.41, "−0.3 to 0 eV": 0.91, "0 to 0.3 eV": 1.01, "0 to 1.5 eV": 0.93}, "shares_at_the_fermi_level_percent": {"Pu 5f": 54, "Pu 6d": 20, "Al 3p": 14, "Au 5d": 3, "the rest": 10}, "states_at_the_fermi_level_per_eV_per_atom_of_its_element": {"Pu 6d": 0.49, "Pu 5f": 1.35, "Au 5d": 0.061, "Al 3p": 0.51}}, "ground_state": {"method": "r²SCAN", "program": "our DFT code", "energy_above_hull_meV_per_atom": 0, "magnetic_order": "antiferromagnetic", "kind_of_order_is_decided_in_this_method": false}, "notes_on_the_results": {"notes": ["Within 1.5 eV of the Fermi level the density of states, per eV and atom and averaged over about 0.1 eV, is highest (1.91) at the lower end of that range. Within 1.5 eV of the Fermi level it is lowest (0.66) at +1.20 eV.", "The remaining notes are on the crystal's structure and ground state.", "The crystal's relaxation moved far from the starting structure.", "The magnetic order is undecided, since the lowest states are too close to rank with confidence.", "Spin–orbit coupling takes the ground state's density of states at the Fermi level from 0.83 to 1.02 per eV per atom. So large a change may come from a sharp peak, and is then unreliable."]}, "run_times": {"this_property": ["Our DFT code, r²SCAN single point with density of states, with its SCF unconverged (18 atoms, 9×9×9 k-mesh, 16×16×16 k-mesh for the density of states, spin-polarised): 20 min on 16 vCPUs (Intel Xeon).", "Our DFT code, r²SCAN single point with density of states (18 atoms, 9×9×9 k-mesh, 16×16×16 k-mesh for the density of states, spin-polarised): 68 min on 32 vCPUs (AMD EPYC).", "Together these used 42 vCPU-hours."]}}